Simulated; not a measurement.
{"formula": "Li2In2GeSe6", "space_group": "Cc", "property": "relaxed structure and ground state", "method": {"name": "revPBE", "program": "dft", "in_general": "The crystal is relaxed with density functional theory in a plane-wave PAW code, using revPBE, a GGA functional, with spin. DFT starts from a learned potential's guess (PET-MAD or PET-OMat) where that lies near the starting structure, and from the starting structure too where the guess goes far. A few collinear magnetic orders are tried wherever a moment survives, and the relaxation keeps the starting symmetry unless such an order lowers it. All this is at 0 K, for perfectly ordered crystals, without zero-point energy, spin–orbit coupling, a Hubbard U or long-range dispersion forces."}, "structure": {"cell": {"a": 13.162, "b": 7.773, "c": 13.072, "beta": 109.5}, "sites": [["Li", "4a", 0, 0.1059, 0], ["Li", "4a", 0.206, 0.2892, 0.6632], ["In", "4a", 0.0152, 0.4108, 0.3085], ["In", "4a", 0.3446, 0.0677, 0.0051], ["Ge", "4a", 0.2701, 0.2285, 0.2486], ["Se", "4a", 0.0117, 0.2566, 0.4888], ["Se", "4a", 0.1983, 0.2512, 0.0567], ["Se", "4a", 0.2025, 0.9766, 0.3051], ["Se", "4a", 0.218, 0.4808, 0.3232], ["Se", "4a", 0.393, 0.2216, 0.6198], ["Se", "4a", 0.4615, 0.2442, 0.3066]], "relaxed_in": "revPBE", "starting_structure": "a measured one from the Crystallography Open Database", "before_relaxation": {"space_group": "Cc", "cell": {"a": 12.723, "b": 7.453, "c": 12.67, "beta": 109.83}, "sites": [["Li", "4a", 0, 0.099, 0], ["Li", "4a", 0.2073, 0.306, 0.6514], ["In", "4a", 0.0189, 0.4084, 0.3067], ["In", "4a", 0.3421, 0.0711, 0.0029], ["Ge", "4a", 0.2721, 0.2323, 0.2472], ["Se", "4a", 0.0131, 0.2558, 0.4877], ["Se", "4a", 0.1963, 0.264, 0.0536], ["Se", "4a", 0.1995, 0.9772, 0.3009], ["Se", "4a", 0.2247, 0.4853, 0.3295], ["Se", "4a", 0.3947, 0.2253, 0.6164], ["Se", "4a", 0.4654, 0.248, 0.299]]}}, "values": {"volume_Å3_per_atom": 28.65, "density_g_per_cm3": 4.16, "formation_energy_eV_per_atom": -0.675, "band_gap_eV": 1.29, "least_direct_gap_eV": 1.29, "magnetic_order": "none"}, "measured": ["Measured at an unlisted temperature: a = 12.723 Å, b = 7.453 Å, c = 12.670 Å and β = 109.83° (Yin et al., Inorganic Chemistry, 2012; COD 4329226). The relaxed volume is 11.5% larger. In the measured cell, the relaxed fractional coordinates put every atom within 0.17 Å of its measured place."], "notes_on_the_results": {"notes": ["Relaxed Li₂In₂GeSe₆: space group Cc, 22 atoms in the primitive cell, 28.65 Å³ per atom, 4.16 g/cm³", "Neighbours: Li1 and Li2 have 4 Se at 2.67 to 2.83 Å [LiSe₄, with angles of 86 to 124°]. In1 and In2 have 4 Se at 2.66 to 2.68 Å [InSe₄, with angles of 89 to 118°]. Ge has 4 Se (2 at 2.37, 1 at 2.38 and 1 at 2.39 Å) [GeSe₄ tetrahedron, angles 104 to 114°]. Se1 and Se5 have 2 In at 2.66 Å and 2 Li at 2.76 to 2.83 Å. Se2, Se3, Se4 and Se6 have 1 Ge at 2.37 to 2.39 Å, 1 In at 2.66 to 2.68 Å and 1 Li at 2.67 to 2.79 Å. The shortest In–Ge distance is 3.84 Å, Li–Ge 3.87 Å and In–In 3.94 Å.", "DFT ends in this structure both from the starting structure and from a learned potential's guess.", "Formation energy: −0.675 eV per atom, from bcc Li (space group Im-3m), tetragonal In (space group I4/mmm), Ge (space group Fd-3m) and trigonal Se (space group P3_121).", "Magnetism: no moments survive from a start with parallel spins.", "Band gap (revPBE): 1.29 eV, direct, at Γ."]}, "run_times": {"this_calculation": ["The learned potential PET-MAD, first guess at the structure, which DFT may not use (22 atoms): 12 s on 4 vCPUs (AMD EPYC).", "revPBE single point, 3 runs (22 atoms): from 48 s (64 k-points) to 52 s (18 k-points, spin-polarised) on 4 vCPUs, summing to 2.5 min.", "revPBE relaxation (22 atoms, 18 k-points, 8 steps): 18 s on 16 vCPUs (AMD EPYC).", "revPBE relaxation (22 atoms, 15 k-points, 6 steps): 43 s on 4 vCPUs (Intel Xeon).", "revPBE single point with band energies (22 atoms, 18 k-points, bands at 50 k-points): 42 s on 16 vCPUs (AMD EPYC).", "revPBE single point with band energies (22 atoms, 18 k-points, bands at 5 k-points): 23 s on 4 vCPUs (AMD EPYC).", "Together these used 31 vCPU-minutes."]}}